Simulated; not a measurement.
{"formula": "Sc6SiS5", "space_group": "C2/m", "property": "surface energy and work function", "of": {"face": "(1 0 -1)", "termination": "Sc6SiS5, with Sc6SiS5 at 2.63 Å beneath it as cut"}, "method": {"name": "r²SCAN on a slab", "program": "dft", "known_error": "In our r²SCAN tests, work functions were 0.2 eV too low on average and up to 0.7 (37 faces of 16 crystals), and five elements' mean surface energies within 21% of measurement; compounds' are untested."}, "notes": ["The surface stress is rough: in our test on one face of a metal, it went from 0.8 to 1.9 N/m with the mesh and the thickness.", "The cut breaks 12.0 Sc–S (2.63 to 2.67 Å) and 2.4 Sc–Si (2.59 Å) bonds per nm², for the two new faces together.", "The slab is bare and stoichiometric. A learned potential (PET-OMat) chose its cut and starting positions, from which r²SCAN relaxed it. A reconstruction may have been missed, and no other thickness was tried."], "structure": {"cell": {"a": 6.442, "b": 11.165, "c": 6.446, "beta": 109.47}, "sites": [["Sc", "4i", 0.2467, 0, 0.7549], ["Sc", "8j", 0.2464, 0.1638, 0.247], ["Si", "2a", 0, 0, 0], ["S", "2d", 0, 0.5, 0.5], ["S", "4g", 0, 0.3332, 0], ["S", "4h", 0, 0.1681, 0.5]], "relaxed_in": "r²SCAN", "starting_structure": "a calculated one from the Alexandria database", "slab": {"atoms": 48, "thickness_A": 10.5, "surface_cell": {"a": 7.44, "b": 11.16, "gamma": 90.0}}}, "values": {"surface_energy_J_per_m2": 0.69, "work_function_eV": 2.99, "tensile_surface_stress_averaged_over_directions_N_per_m": 1.7, "outer_atoms_move_out_from_slab_middle_A": {"Sc": {"least": -0.3, "greatest": -0.14}, "S": 0.08, "Si": 0.25}}, "ground_state": {"method": "r²SCAN", "program": "dft", "energy_above_hull_meV_per_atom": 3, "magnetic_order": "none"}, "run_times": {"this_property": ["The learned potential PET-OMat, first guess at the structure, which DFT may not use (12 atoms): 11 s on 4 vCPUs (AMD EPYC).", "The learned potential PET-OMat, screening and relaxations of candidate slabs, 3 runs (at most 112 atoms): from 23 s (1 face) to 3.5 min (17 faces) on 16 vCPUs, summing to 4.3 min.", "r²SCAN relaxation in a fixed cell, 3 runs (cell with vacuum): from 22 s (24 atoms, 36 k-points, 5 steps) to 52 s (48 atoms, 20 k-points, 4 steps) on 16 vCPUs (AMD EPYC), summing to 1.7 min.", "r²SCAN single point, 4 runs: from 28 s (12 atoms, 972 k-points) to 62 s (48 atoms, 42 k-points, cell with vacuum) on 16 vCPUs (AMD EPYC), summing to 2.6 min.", "r²SCAN single point (12 atoms, 1,050 k-points): 52 s on 16 vCPUs (Intel Xeon).", "r²SCAN single point (12 atoms, 1,000 k-points): 3 s on one H100 GPU.", "Together these used 2.5 vCPU-hours and 3 s of an H100.", "These runs were for 3 cuts of its faces together."]}}